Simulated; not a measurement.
{"formula": "LaCu4P3", "space_group": "P4/mmm", "property": "Bader charges", "method": {"name": "r²SCAN, with Bader's analysis of the density", "program": "our DFT code", "known_error": "In our tests on over 100 crystals, our DFT code's and VASP's mean charges of an element differed by 0.01 e in the median, and by about 0.3 e at most, in perchlorates, where our DFT code's match a calculation with all the electrons."}, "notes": ["Sites are numbered by element in the order of the structure's list, and are given only where an element's atoms differ by 0.05 e or more.", "A Bader charge is not an oxidation state: in a salt it's usually smaller, and in an alloy it also counts how the atoms share the space.", "Our own script averages the atoms' charges, and gives any maximum of the density on a bond between two like atoms of a non-metal or metalloid to those atoms.", "Electrons between the atoms, as in an electride, count as an atom's unless the density has a maximum there."], "structure": {"cell": {"a": 3.871, "c": 8.427}, "sites": [["La", "1a", 0, 0, 0], ["Cu", "4i", 0, 0.5, 0.3377], ["P", "1b", 0, 0, 0.5], ["P", "2h", 0.5, 0.5, 0.1832]], "relaxed_in": "r²SCAN", "starting_structure": "a calculated one from the Alexandria database"}, "values": {"mean_charges_e": {"La": 1.63, "Cu": 0.28, "P": -0.91}, "charges_of_unlike_sites_e": {"P1": -0.66, "P2": -1.04}, "mean_basin_volumes_Å3": {"La": 21.1, "Cu": 12.1, "P": 19.0}}, "ground_state": {"method": "r²SCAN", "program": "our DFT code", "energy_above_hull_meV_per_atom": 10, "magnetic_order": "none"}, "run_times": {"this_property": ["Our DFT code, r²SCAN single point with Bader charges (8 atoms, 648 k-points): 20 s on 4 vCPUs (AMD EPYC)."]}}